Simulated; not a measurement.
{"formula": "Pu5Ga3", "space_group": "I4/mcm", "property": "plasma frequency and Fermi velocity", "method": {"name": "r²SCAN", "program": "The DFT code and BoltzTraP2 26.3.1", "known_error": "In our tests on 28 metals, its plasma frequencies missed the measured ones by 13% in the median and were mostly too high, most of all in the magnets Fe and FeSn, at 1.7 and 2.6 times the measured."}, "notes": ["BoltzTraP2 interpolated the bands from 997 irreducible k-points. The sums over the Fermi surface are at 300 K, without spin–orbit coupling. The plasma frequency is Drude's, unscreened. All electrons are taken to have one mean free path λ, which isn't calculated. Correlations that make electrons heavier are left out.", "In reality an actinide's 5f bands are much changed by spin–orbit coupling and by correlation, which are left out, so these figures are only a rough guide wherever those bands reach the Fermi level.", "These are the figures of the magnetic order that is given, and can change much with that order.", "The remaining notes are on the crystal's structure and ground state.", "A partly filled 5f shell has several states in r²SCAN, and a calculation can end in one that is up to 0.1 eV per atom above the lowest, with another gap and another ranking of the magnetic orders. In our tests, r²SCAN's volumes for metals with moments on plutonium ran from 6% too small to 10% too large.", "The ground state's moments on plutonium are the spins alone, without the orbital moments that spin–orbit coupling brings. The real moments on plutonium, and their order, may be quite different, and in many such metals they vanish.", "DFT can miss strong correlation in the 5f bands of plutonium, so the real states at the Fermi level may be quite different.", "r²SCAN can give a metal moments that are too large, or that the real one lacks, and can choose the wrong order."], "structure": {"cell": {"a": 11.866, "c": 5.426}, "sites": [["Pu", "4b", 0, 0.5, 0.25], ["Pu", "16k", 0.0794, 0.2265, 0], ["Ga", "4a", 0, 0, 0.25], ["Ga", "8h", 0.1629, 0.6629, 0]], "relaxed_in": "r²SCAN", "starting_structure": "a calculated one from the Open Quantum Materials Database"}, "values": {"plasma_frequency_eV": 2.19, "rms_fermi_velocity_1e5_m_per_s": 2.08, "resistivity_times_mean_free_path_1e-16_ohm_m2": 28.9, "lowest_plasma_frequency_eV": 1.65, "highest_plasma_frequency_eV": 2.99, "resistivity_times_mean_free_path_along_best_axis_1e-16_ohm_m2": 18.2, "resistivity_times_mean_free_path_along_worst_axis_1e-16_ohm_m2": 40.8, "spin_polarisation_of_current_percent": -65}, "ground_state": {"method": "r²SCAN", "program": "dft", "energy_above_hull_meV_per_atom": 77, "magnetic_order": "ferromagnetic"}, "notes_on_the_results": {"notes": ["The plasma frequency is 1.65 eV in the ab plane and 2.99 along c, with a root mean square of 2.19.", "The resistivity times λ is 40.8 × 10⁻¹⁶ Ω m² in the ab plane and 18.2 along c, with a harmonic mean of 28.9.", "The mean plasma frequency is 0.91 eV for the majority spin and 1.99 eV for the minority spin, which add in squares. In these sums the two spins have 0.76 and 0.26 states per eV and atom, with root-mean-square velocities of 1.00 and 3.73 × 10⁵ m/s. With one relaxation time, the current's spin polarisation is 65%, in favour of the minority spin.", "The remaining notes are on the crystal's structure and ground state.", "The search of magnetic orders also led to another form, with space group I4/mcm and 24.33 Å³ per atom, which is 4 meV per atom lower."]}, "run_times": {"this_property": ["r²SCAN single point with band energies, 18 runs (16 atoms, 320 k-points, spin-polarised): from 2.8 min (bands at 78 k-points) to 5.0 min (bands at 200 k-points) on 16 vCPUs, summing to 69 min.", "BoltzTraP2, band interpolation and Boltzmann transport, 5 runs (16 atoms, 40 bands): from 8 s (31 irreducible k-points) to 18 s (997 irreducible k-points) on 4 vCPUs (AMD EPYC), summing to 59 s.", "Together these used 18 vCPU-hours."]}}